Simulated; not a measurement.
{"formula": "Mn3Pt4Al", "space_group": "I4/mmm", "property": "plasma frequency and Fermi velocity", "method": {"name": "r²SCAN", "program": "The DFT code and BoltzTraP2 26.3.1", "known_error": "In our tests on 28 metals, its plasma frequencies missed the measured ones by 13% in the median and were mostly too high, most of all in the magnets Fe and FeSn, at 1.7 and 2.6 times the measured."}, "notes": ["BoltzTraP2 interpolated the bands from 7692 irreducible k-points. The sums over the Fermi surface are at 300 K, without spin–orbit coupling, averaged over magnetic domains. The plasma frequency is Drude's, unscreened. All electrons are taken to have one mean free path λ, which isn't calculated. Correlations that make electrons heavier are left out.", "These are the figures of the magnetic order that is given, and can change much with that order.", "The remaining notes are on the crystal's structure and ground state.", "r²SCAN can give a metal moments that are too large, or that the real one lacks, and can choose the wrong order.", "r²SCAN's large moments on Mn made several metals' volumes over 5% too large in our tests."], "caution": "The crystal's structure or ground state is in some doubt; see the notes after the results.", "structure": {"cell": {"a": 4.058, "c": 14.263}, "sites": [["Mn", "2a", 0, 0, 0], ["Mn", "4e", 0, 0, 0.2494], ["Pt", "8g", 0, 0.5, 0.121], ["Al", "2b", 0, 0, 0.5]], "relaxed_in": "r²SCAN", "starting_structure": "a calculated one from the Alexandria database"}, "values": {"plasma_frequency_eV": 3.92, "rms_fermi_velocity_1e5_m_per_s": 6.58, "resistivity_times_mean_free_path_1e-16_ohm_m2": 22.5, "lowest_plasma_frequency_eV": 3.68, "highest_plasma_frequency_eV": 4.37, "resistivity_times_mean_free_path_along_best_axis_1e-16_ohm_m2": 18.3, "resistivity_times_mean_free_path_along_worst_axis_1e-16_ohm_m2": 25.3}, "ground_state": {"method": "r²SCAN", "program": "dft", "energy_above_hull_meV_per_atom": 16, "magnetic_order": "antiferromagnetic"}, "notes_on_the_results": {"notes": ["The plasma frequency is 3.68 eV in the ab plane and 4.37 along c, with a root mean square of 3.92. On their own k-mesh, these sums have 0.20 states per eV and atom at the Fermi level.", "The resistivity times λ is 25.3 × 10⁻¹⁶ Ω m² in the ab plane and 18.3 along c, with a harmonic mean of 22.5.", "The remaining notes are on the crystal's structure and ground state.", "In its magnetic order, a distortion strains the crystal by up to 0.4%, which is averaged out in the structure that is given."]}, "run_times": {"this_property": ["r²SCAN single point with band energies, 39 runs (16 atoms, 400 k-points, spin-polarised): from 29 s (bands at 69 k-points) to 2.7 min (bands at 392 k-points) on 16 vCPUs (AMD EPYC), summing to 41 min.", "BoltzTraP2, band interpolation and Boltzmann transport, 5 runs (16 atoms, 14 bands): from 6 s (69 irreducible k-points) to 58 s (2,746 irreducible k-points) on 4 vCPUs (AMD EPYC), summing to 1.8 min.", "BoltzTraP2, band interpolation and Boltzmann transport (16 atoms, 14 bands, 7,692 irreducible k-points): 3.7 min on 32 vCPUs (AMD EPYC).", "Together these used 13 vCPU-hours."]}}